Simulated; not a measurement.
{"series": "F on P's site in AlP, at each charge, as a scatterer of heat", "what_changes": "the charge", "about": "These values are gathered from the members' own records, and the series may have further members that aren't given here. A pair of members is compared in the methods that have both. The methods disagree on it if two put it in opposite orders, each by more than any stated margin, and it's otherwise too close to tell if one is within that margin. Signs are counted likewise. A percentage is null where the mean size is within the margin. Agreement between methods doesn't show that they're right.", "quantities": [{"quantity": "the thermal resistivity that 1e20 defects per cm³ add at 300 K, in m K/kW", "methods_and_checks": ["Each value is from VASP's force constants in that method, our T-matrix for one defect, and phono3py's Boltzmann equation, with our own sum over the three lowest branches. HSE06 and PBEsol take part of their force constants from r²SCAN, so the three aren't independent. Scattering by free carriers is left out, and for dopants that give them the measured added resistivity is typically four times r²SCAN's. For other impurities r²SCAN's is typically off by a factor of 1.6, either way. Both missed our pass mark of 1.5. Defects nearly always lower the conductivity, so the tally of signs says little here."], "members": [{"member": "a charge of +2", "note": "In r²SCAN the guest has moved 0.8 Å off the site of the P that it replaces, so it isn't a plain substitution.", "r²SCAN": 14.3, "HSE06": 14.2, "PBEsol": 15.7}, {"member": "a charge of 0", "note": "In r²SCAN the guest has moved 1.2 Å off the site of the P that it replaces, so it isn't a plain substitution, and is more like an interstitial beside a vacancy.", "r²SCAN": 13.2, "HSE06": 13.1, "PBEsol": 15.6}], "agreement": {"all methods": {"on_each_member's_sign": {"agree": 2, "disagree": 0}, "on_each_pair's_order": {"agree": 1, "disagree": 0}}, "HSE06 against r²SCAN": {"on_each_member's_sign": {"agree": 2, "disagree": 0}, "on_each_pair's_order": {"agree": 1, "disagree": 0}, "mean_difference": -0.1, "mean_absolute_difference_as_percent_of_the_mean_size": 0.7, "mean_absolute_difference_in_changes_between_members_as_percent_of_their_mean_size": 0.0}, "PBEsol against r²SCAN": {"on_each_member's_sign": {"agree": 2, "disagree": 0}, "on_each_pair's_order": {"agree": 1, "disagree": 0}, "mean_difference": 1.9, "mean_absolute_difference_as_percent_of_the_mean_size": 13.8, "mean_absolute_difference_in_changes_between_members_as_percent_of_their_mean_size": 90.9}}}, {"quantity": "the fall in the conductivity, as a mean over directions, at 300 K with 1e20 defects per cm³, in per cent", "methods_and_checks": ["Each value is from VASP's force constants in that method, our T-matrix for one defect, and phono3py's Boltzmann equation, with our own sum over the three lowest branches. HSE06 and PBEsol take part of their force constants from r²SCAN, so the three aren't independent. Scattering by free carriers is left out, and for dopants that give them the measured added resistivity is typically four times r²SCAN's. For other impurities r²SCAN's is typically off by a factor of 1.6, either way. Both missed our pass mark of 1.5. Defects nearly always lower the conductivity, so the tally of signs says little here."], "members": [{"member": "a charge of +2", "note": "In r²SCAN the guest has moved 0.8 Å off the site of the P that it replaces, so it isn't a plain substitution.", "r²SCAN": 60.5, "HSE06": 60.3, "PBEsol": 56.9}, {"member": "a charge of 0", "note": "In r²SCAN the guest has moved 1.2 Å off the site of the P that it replaces, so it isn't a plain substitution, and is more like an interstitial beside a vacancy.", "r²SCAN": 58.7, "HSE06": 58.4, "PBEsol": 56.8}], "agreement": {"margin": 1.0, "all methods": {"on_each_member's_sign": {"agree": 2, "disagree": 0}, "on_each_pair's_order": {"agree": 0, "disagree": 0, "too_close_to_tell": 1}}, "HSE06 against r²SCAN": {"on_each_member's_sign": {"agree": 2, "disagree": 0}, "on_each_pair's_order": {"agree": 1, "disagree": 0}, "mean_difference": -0.25, "mean_absolute_difference_as_percent_of_the_mean_size": 0.4, "mean_absolute_difference_in_changes_between_members_as_percent_of_their_mean_size": 5.6}, "PBEsol against r²SCAN": {"on_each_member's_sign": {"agree": 2, "disagree": 0}, "on_each_pair's_order": {"agree": 0, "disagree": 0, "too_close_to_tell": 1}, "mean_difference": -2.75, "mean_absolute_difference_as_percent_of_the_mean_size": 4.6, "mean_absolute_difference_in_changes_between_members_as_percent_of_their_mean_size": 94.4}}}, {"quantity": "the guest's mean stiffness against being moved alone, as a change in per cent from that of the atom that it replaces", "methods_and_checks": ["Each value is from VASP's force constants in that method, our T-matrix for one defect, and phono3py's Boltzmann equation, with our own sum over the three lowest branches. HSE06 and PBEsol take part of their force constants from r²SCAN, so the three aren't independent. Scattering by free carriers is left out, and for dopants that give them the measured added resistivity is typically four times r²SCAN's. For other impurities r²SCAN's is typically off by a factor of 1.6, either way. Both missed our pass mark of 1.5."], "members": [{"member": "a charge of +2", "note": "In r²SCAN the guest has moved 0.8 Å off the site of the P that it replaces, so it isn't a plain substitution.", "r²SCAN": -63.0, "HSE06": -65.0, "PBEsol": -64.0}, {"member": "a charge of 0", "note": "In r²SCAN the guest has moved 1.2 Å off the site of the P that it replaces, so it isn't a plain substitution, and is more like an interstitial beside a vacancy.", "r²SCAN": -54.0, "HSE06": -57.0, "PBEsol": -58.0}], "agreement": {"margin": 2.0, "all methods": {"on_each_member's_sign": {"agree": 2, "disagree": 0}, "on_each_pair's_order": {"agree": 1, "disagree": 0}}, "HSE06 against r²SCAN": {"on_each_member's_sign": {"agree": 2, "disagree": 0}, "on_each_pair's_order": {"agree": 1, "disagree": 0}, "mean_difference": -2.5, "mean_absolute_difference_as_percent_of_the_mean_size": 4.3, "mean_absolute_difference_in_changes_between_members_as_percent_of_their_mean_size": 11.1}, "PBEsol against r²SCAN": {"on_each_member's_sign": {"agree": 2, "disagree": 0}, "on_each_pair's_order": {"agree": 1, "disagree": 0}, "mean_difference": -2.5, "mean_absolute_difference_as_percent_of_the_mean_size": 4.3, "mean_absolute_difference_in_changes_between_members_as_percent_of_their_mean_size": 33.3}}}]}